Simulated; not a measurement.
{"material": "Sc₃In on GaN(0001)", "family": "contacts to nitride semiconductors", "design": {"semiconductor": "GaN", "face": "(0001)", "contact": "Sc3In"}, "name": "Sc₃In on GaN(0001)", "semiconductor": "GaN", "semiconductor_face": "(0001)", "contact": "Sc3In", "contact_structure": "relaxed from COD 2310365", "contact_space_group": "P6_3/mmc", "spin": "none, so any magnetic order is left out", "terminating_element": null, "segregated_element": null, "method": "Periodic cells of alternating semiconductor and contact, each with two interfaces and its own orientation of the contact, which takes the strain. The learned potential PET-MAD chose each cell's endings and arrangement. Our DFT code then relaxed all but the semiconductor's middle in r²SCAN (PAW, 480 eV). A barrier joins r²SCAN's Fermi level to the bulk's HSE06 band edges through the electrostatic potential in that middle, with spin–orbit coupling in the valence edge. It is the named face's, and the interface energy is the mean of that face's and the opposite one's. The interface energy is against the bulk semiconductor and the strained contact, whose strain energy is the learned potential's, at the chemical potentials given, which are in the middle of any range that is left free, and against the pure element for any added atoms. That with no reservoir has each cell at the potentials that favour it least, of those that the two crystals allow. A relaxation has settled once its forces are under 0.12 eV/Å and the next step promises under 0.03 eV, or once they are under 0.35 eV/Å and two steps have gained under 0.03 eV.", "check_against_measurements": {"summary": "This method failed its comparison with measurements on such contacts. Against published electron barriers of 13 contacts on GaN and AlN, it was 1.16 eV off (root mean square), though studies of n-type and p-type layers differ by more than that among themselves. Within one study, the difference between two contacts was 1.00 eV off, which is worse than the 0.42 eV of predicting none. AlGaN₂, BN, most compounds and interface energies are unchecked. That comparison came before the search was made to favour stoichiometric faces, and a rerun of most of its cases was still worse than predicting none. The calculated gaps of GaN and AlN are 3.15 and 5.61 eV, against a measured 3.43 (Liu et al., MRS Proceedings) and 6.02 (Physical Review B 82, 075208, 2010). So these values are this method's, and aren't known to be a real contact's.", "properties": {}}, "notes": ["on this polar face the barrier is rough, as the potential's slope in the semiconductor's middle is followed in a straight line to the face", "every interface is clean and at 0 K; the search lets the outer 3 to 4 Å of each crystal mix, which for a reactive metal can take up most or all of the contact, as that may be only 11 Å thick", "the search is short and can miss the lowest arrangement, and the barriers have no image lowering or band bending", "the k-mesh is shifted to leave out the zone's centre, so states at a band's very edge aren't sampled; a negative barrier means that the Fermi level lies in the band, and its size is rough", "VASP supplied the band edges' small steps from the k-mesh to the true extrema, and the spin–orbit shift", "in choosing the cells, any more or less N than a stoichiometric face has was priced at whichever end of the semiconductor's range of chemical potentials favours it least", "the search could add or remove outer atoms, so the element that meets the contact needn't be the one that usually ends this face"], "caution": "Some of these results are doubtful; see the notes after them.", "electron_barrier_eV": 0.7, "hole_barrier_eV": 2.46, "hse06_band_gap_eV": 3.15, "interface_energy_J_per_m2": -2.63, "interface_energy_with_no_reservoir_J_per_m2": -1.67, "values_are": "means over the cells", "cells_without_a_result": 0, "barrier_standard_error_eV": 0.27, "barrier_standard_error_is": "from the 0.27 eV by which such a contact's cells usually scatter", "chemical_potentials_against_the_elements_eV": {"Ga": -0.65, "N": -0.65, "Sc": -0.24, "In": -0.73}, "cells": [{"contact_face": "(10-10)", "contact_strains_percent": [6.7, -0.9], "area_angstrom2": 35.2, "formula": "Ga32In5N37Sc19", "electron_barrier_eV": 0.7, "hole_barrier_eV": 2.46, "interface_energy_J_per_m2": -2.63, "rough_electron_barrier_at_the_opposite_face_eV": 1.01, "depth_of_the_deepest_atom_whose_bonding_differs_from_the_bulks_angstrom": 5.1, "k_mesh": [6, 4, 1], "largest_force_eV_per_angstrom": 0.048, "relaxation_settled": true, "thickest_mixed_layer_angstrom": 2.3, "contact_atoms": 24, "contact_atoms_over_3.6_angstrom_from_the_semiconductors": 9, "structure_from_the_learned_potential": {"lattice_angstrom": [[0.0, 5.523, 0.0], [-6.377, 0.0, 0.0], [0.007, -3.179, 37.615]], "species": ["Sc", "Sc", "N", "N", "Sc", "Sc", "In", "Sc", "N", "N", "N", "N", "Ga", "Ga", "Ga", "Ga", "N", "N", "N", "N", "Ga", "Ga", "Ga", "Ga", "N", "N", "N", "N", "Ga", "Ga", "Ga", "Ga", "N", "N", "N", "N", "Ga", "Ga", "Ga", "Ga", "N", "N", "N", "N", "Ga", "Ga", "Ga", "Ga", "N", "N", "N", "N", "Ga", "Ga", "Ga", "Ga", "N", "N", "N", "N", "Ga", "Ga", "Ga", "Ga", "Ga", "Ga", "N", "N", "Ga", "Ga", "N", "Sc", "N", "Sc", "N", "N", "Sc", "Sc", "N", "Sc", "Sc", "Sc", "In", "In", "Sc", "Sc", "Sc", "Sc", "Sc", "Sc", "In", "In", "Sc"], "cartesian_positions_angstrom": [[-0.07, 2.456, -15.02], [-3.13, 2.457, -15.018], [-4.782, 4.138, -14.108], [-1.591, 1.056, -14.05], [-0.028, 5.434, -13.092], [-3.15, 5.432, -13.09], [-1.594, 2.902, -12.627], [-4.785, 2.716, -12.564], [-6.362, 0.006, -10.88], [-3.195, 0.005, -10.878], [-4.78, 2.763, -10.557], [-1.59, 2.746, -10.478], [-1.59, 4.648, -10.079], [-4.778, 4.643, -10.08], [-3.192, 1.792, -10.01], [-6.367, 1.792, -10.008], [-4.78, 4.623, -8.128], [-1.59, 4.626, -8.124], [-6.37, 1.823, -8.077], [-3.19, 1.821, -8.078], [-1.592, 2.767, -7.478], [-4.78, 2.769, -7.473], [-3.186, 5.518, -7.439], [-6.373, 5.518, -7.439], [-3.187, -0.004, -5.501], [-4.781, 2.768, -5.519], [0.001, -0.004, -5.5], [-1.593, 2.764, -5.522], [-4.781, 4.6, -4.861], [0.002, 1.846, -4.872], [-1.593, 4.597, -4.863], [-3.187, 1.845, -4.872], [-4.783, 4.602, -2.917], [0.0, 1.841, -2.917], [-1.594, 4.602, -2.917], [-3.188, 1.841, -2.917], [-3.188, 0.0, -2.277], [-4.783, 2.761, -2.277], [0.0, 0.0, -2.277], [-1.594, 2.761, -2.277], [-3.188, 0.0, -0.32], [-4.783, 2.761, -0.32], [0.0, 0.0, -0.32], [-1.594, 2.761, -0.32], [-4.783, 4.602, 0.32], [0.0, 1.841, 0.32], [-1.594, 4.602, 0.32], [-3.188, 1.841, 0.32], [-4.783, 4.602, 2.277], [0.0, 1.841, 2.277], [-1.594, 4.602, 2.277], [-3.188, 1.841, 2.277], [-3.188, 0.0, 2.917], [-4.783, 2.761, 2.917], [0.0, 0.0, 2.917], [-1.594, 2.761, 2.917], [-3.194, -0.002, 4.899], [-4.784, 2.75, 4.864], [-0.001, -0.002, 4.899], [-1.596, 2.752, 4.856], [-4.786, 4.583, 5.49], [-0.002, 1.835, 5.586], [-1.597, 4.588, 5.479], [-3.191, 1.835, 5.585], [-1.603, 2.37, 7.833], [-4.792, 2.362, 7.94], [-1.602, 4.406, 7.436], [-4.79, 4.396, 7.455], [-0.011, 4.994, 8.303], [-3.194, 4.994, 8.304], [-0.035, -0.289, 10.191], [-1.598, 1.233, 10.383], [-3.161, -0.29, 10.192], [-4.786, 1.182, 10.598], [-3.157, 2.488, 11.325], [-0.04, 2.488, 11.326], [-1.599, 3.962, 11.234], [-4.788, 3.998, 11.229], [-4.786, 0.275, 12.682], [-3.265, 1.659, 13.229], [-6.307, 1.658, 13.228], [-4.785, 4.549, 14.313], [-1.592, 4.677, 14.354], [-4.777, 1.975, 16.149], [-1.591, 2.084, 16.049], [-6.37, 4.836, 17.052], [-3.194, 4.83, 17.054], [-3.194, 2.057, 18.868], [-6.365, 2.062, 18.87], [-1.596, 4.808, 19.792], [-4.779, 4.798, 19.799], [-1.589, 1.942, 21.476], [-4.777, 2.003, 21.728]]}, "structure_relaxed_in_r2scan": {"lattice_angstrom": [[0.0, 5.523, 0.0], [-6.377, 0.0, 0.0], [0.003, -3.204, 37.655]], "species": ["Sc", "Sc", "N", "N", "Sc", "Sc", "In", "Sc", "N", "N", "N", "N", "Ga", "Ga", "Ga", "Ga", "N", "N", "N", "N", "Ga", "Ga", "Ga", "Ga", "N", "N", "N", "N", "Ga", "Ga", "Ga", "Ga", "N", "N", "N", "N", "Ga", "Ga", "Ga", "Ga", "N", "N", "N", "N", "Ga", "Ga", "Ga", "Ga", "N", "N", "N", "N", "Ga", "Ga", "Ga", "Ga", "N", "N", "N", "N", "Ga", "Ga", "Ga", "Ga", "Ga", "Ga", "N", "N", "Ga", "Ga", "N", "Sc", "N", "Sc", "N", "N", "Sc", "Sc", "N", "Sc", "Sc", "Sc", "In", "In", "Sc", "Sc", "Sc", "Sc", "Sc", "Sc", "In", "In", "Sc"], "cartesian_positions_angstrom": [[-0.073, 2.485, -15.015], [-3.117, 2.486, -15.014], [-4.783, 4.148, -14.081], [-1.595, 1.15, -14.031], [-0.043, 5.442, -13.125], [-3.147, 5.443, -13.124], [-1.595, 2.936, -12.61], [-4.784, 2.705, -12.567], [-6.365, 0.004, -10.871], [-3.199, 0.004, -10.871], [-4.782, 2.764, -10.556], [-1.594, 2.736, -10.484], [-1.594, 4.639, -10.092], [-4.782, 4.642, -10.085], [-3.19, 1.794, -10.016], [-6.374, 1.794, -10.016], [-4.782, 4.617, -8.118], [-1.594, 4.623, -8.12], [-6.371, 1.819, -8.07], [-3.194, 1.819, -8.07], [-1.594, 2.763, -7.487], [-4.782, 2.764, -7.475], [-3.189, 5.515, -7.443], [-6.376, 5.514, -7.443], [-3.188, -0.005, -5.496], [-4.782, 2.766, -5.514], [0.0, -0.005, -5.496], [-1.594, 2.765, -5.521], [-4.782, 4.6, -4.865], [-0.001, 1.845, -4.877], [-1.594, 4.598, -4.867], [-3.187, 1.845, -4.877], [-4.783, 4.602, -2.917], [0.0, 1.841, -2.917], [-1.594, 4.602, -2.917], [-3.188, 1.841, -2.917], [-3.188, 0.0, -2.277], [-4.783, 2.761, -2.277], [0.0, 0.0, -2.277], [-1.594, 2.761, -2.277], [-3.188, 0.0, -0.32], [-4.783, 2.761, -0.32], [0.0, 0.0, -0.32], [-1.594, 2.761, -0.32], [-4.783, 4.602, 0.32], [0.0, 1.841, 0.32], [-1.594, 4.602, 0.32], [-3.188, 1.841, 0.32], [-4.783, 4.602, 2.277], [0.0, 1.841, 2.277], [-1.594, 4.602, 2.277], [-3.188, 1.841, 2.277], [-3.188, 0.0, 2.917], [-4.783, 2.761, 2.917], [0.0, 0.0, 2.917], [-1.594, 2.761, 2.917], [-3.191, -0.002, 4.896], [-4.783, 2.755, 4.865], [0.002, -0.002, 4.896], [-1.594, 2.763, 4.847], [-4.783, 4.59, 5.505], [-0.006, 1.838, 5.584], [-1.595, 4.593, 5.494], [-3.183, 1.838, 5.584], [-1.595, 2.298, 7.749], [-4.785, 2.303, 7.833], [-1.596, 4.382, 7.459], [-4.784, 4.388, 7.479], [-0.006, 4.973, 8.336], [-3.186, 4.973, 8.335], [-0.031, -0.239, 10.197], [-1.595, 1.275, 10.35], [-3.159, -0.239, 10.197], [-4.783, 1.225, 10.576], [-3.142, 2.539, 11.297], [-0.047, 2.539, 11.297], [-1.595, 4.022, 11.248], [-4.783, 4.067, 11.293], [-4.783, 0.372, 12.656], [-3.294, 1.775, 13.223], [-6.271, 1.775, 13.223], [-4.783, 4.627, 14.308], [-1.594, 4.731, 14.352], [-4.782, 1.987, 16.174], [-1.594, 2.089, 16.085], [-6.348, 4.813, 17.081], [-3.217, 4.812, 17.081], [-3.208, 1.994, 18.892], [-6.353, 1.995, 18.892], [-1.593, 4.708, 19.803], [-4.781, 4.786, 19.837], [-1.592, 1.925, 21.535], [-4.78, 2.008, 21.779]]}}], "notes_on_the_results": {"notes": ["in cell 1 one or more of the contact's atoms have at least four N neighbours, as in their nitride, which the mixed layer's thickness can miss; the barrier is that of this reacted interface", "in cell 1 the two interfaces together hold much more N than the semiconductor's formula gives, as the search could add and remove atoms; a real contact with less N to draw on could have another barrier", "in its cell the two crystals have mixed, so the interface isn't abrupt: the barrier there is that of the mixed layer found, and not of the contact's own crystal and face, and the interface energy includes the heat of that reaction, as far as this thin cell and short search let it go", "the search could add or remove atoms at the chemical potentials given, as if from a reservoir, and the interface energy includes what that gained; had the two crystals been their only source, with pure elements left over, the same cells would give −1.67 J/m², or less if those elements reacted in turn"]}, "run_times": ["structure search with the learned potential PET-MAD, 2 runs (93 to 97 atoms): 470 to 589 s each on 16 vCPUs (AMD EPYC).", "r²SCAN relaxation in our DFT code (93 atoms): 103 s on 16 vCPUs (Intel Xeon).", "r²SCAN single point in our DFT code (93 atoms): 263 s on 16 vCPUs (AMD EPYC)."]}